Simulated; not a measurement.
{"formula": "Ca2Cu4As3P", "space_group": "P-4m2", "property": "plasma frequency and Fermi velocity", "method": {"name": "r²SCAN", "program": "The DFT code and BoltzTraP2 26.3.1", "known_error": "In our tests on 28 metals, its plasma frequencies missed the measured ones by 13% in the median and were mostly too high, most of all in the magnets Fe and FeSn, at 1.7 and 2.6 times the measured."}, "notes": ["BoltzTraP2 interpolated the bands from 312 irreducible k-points. The sums over the Fermi surface are at 300 K, without spin–orbit coupling. The plasma frequency is Drude's, unscreened. All electrons are taken to have one mean free path λ, which isn't calculated. Correlations that make electrons heavier are left out."], "values": {"plasma_frequency_eV": 4.46, "rms_fermi_velocity_1e5_m_per_s": 6.31, "resistivity_times_mean_free_path_1e-16_ohm_m2": 17.2, "lowest_plasma_frequency_eV": 2.17, "highest_plasma_frequency_eV": 5.24, "resistivity_times_mean_free_path_along_best_axis_1e-16_ohm_m2": 12.7, "resistivity_times_mean_free_path_along_worst_axis_1e-16_ohm_m2": 57.4}, "structure": {"cell": {"a": 4.128, "c": 10.065}, "sites": [["Ca", "2g", 0, 0.5, 0.2478], ["Cu", "1a", 0, 0, 0], ["Cu", "1b", 0.5, 0.5, 0], ["Cu", "2g", 0, 0.5, 0.6259], ["As", "1c", 0.5, 0.5, 0.5], ["As", "2g", 0, 0.5, 0.8625], ["P", "1d", 0, 0, 0.5]], "relaxed_in": "r²SCAN", "starting_structure": "a calculated one from the Alexandria database"}, "ground_state": {"method": "r²SCAN", "program": "dft", "energy_above_hull_meV_per_atom": 40, "magnetic_order": "none"}, "notes_on_the_results": {"notes": ["The plasma frequency is 5.24 eV in the ab plane and 2.17 along c, with a root mean square of 4.46. On their own k-mesh, these sums have 0.33 states per eV and atom at the Fermi level.", "The resistivity times λ is 12.7 × 10⁻¹⁶ Ω m² in the ab plane and 57.4 along c, with a harmonic mean of 17.2."]}, "run_times": {"this_property": ["r²SCAN single point with band energies (10 atoms, 256 k-points, bands at 56 k-points): 24 s on 4 vCPUs (AMD EPYC).", "r²SCAN single point with band energies, 4 runs (10 atoms, 256 k-points): from 17 s (bands at 126 k-points) to 30 s (bands at 320 k-points) on 16 vCPUs (AMD EPYC), summing to 95 s.", "BoltzTraP2, band interpolation and Boltzmann transport, 3 runs (10 atoms, 6 bands): from 7 s (56 irreducible k-points) to 7 s (312 irreducible k-points) on 4 vCPUs (Intel Xeon), summing to 21 s.", "Together these used 28 vCPU-minutes."]}}